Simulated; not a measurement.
{"formula": "CaFeV(P2O7)2", "space_group": "P1", "property": "refractive index and optical absorption", "method": {"name": "r²SCAN+U by independent particles, moved to HSE06's gap, without excitons, local fields, phonons or spin–orbit coupling", "program": "dft", "known_error": "We have no test on magnets, and in our tests on 54 other crystals with direct gaps over 1.2 eV, it missed the refractive index measured below the gap by 3% on average."}, "notes": ["In a magnet one shift for all transitions is crude, and those within an ion's own shell, which colour many such crystals, are missing.", "HSE06 can hold up moments and open a false gap in a compound that is really a metal, as many with one d electron or a mixed valence are.", "The onsets share the error of HSE06's gap. In our tests on 44 magnetic insulators of 3d metals, HSE06 missed the measured gap, mostly an edge of absorption, by 0.7 eV on average, and was usually too wide.", "Coordinates of k are in the reciprocal axes of the conventional cell.", "The remaining notes are on the crystal's structure and ground state.", "In our tests on oxides, the gap in r²SCAN with a U missed measured ones by 0.5 eV on average, and was about as often too wide as too narrow.", "r²SCAN+U can choose the wrong magnetic order, or give one to a crystal that really has none."], "caution": "Some of these results are doubtful; see the notes after them.", "structure": {"cell": {"a": 4.911, "b": 6.754, "c": 8.569, "alpha": 85.54, "beta": 86.99, "gamma": 76.21}, "sites": [["Ca", "1a", -0.0399, 0.0562, -0.0291], ["Fe", "1a", 0.4627, 0.6809, 0.8569], ["V", "1a", 0.8603, 0.2791, 0.3869], ["P", "1a", 0.0045, 0.5084, 0.0711], ["P", "1a", 0.2699, 0.4824, 0.5637], ["P", "1a", 0.4256, 0.1253, 0.1692], ["P", "1a", 0.9483, 0.8795, 0.6293], ["O", "1a", 0.0304, 0.3758, 0.5488], ["O", "1a", 0.1393, 0.9432, 0.7393], ["O", "1a", 0.1358, 0.7194, 0.5177], ["O", "1a", 0.1155, 0.6949, 0.0194], ["O", "1a", 0.2304, 0.1107, 0.3085], ["O", "1a", 0.2668, 0.3153, 0.0544], ["O", "1a", 0.3739, 0.4584, 0.7266], ["O", "1a", 0.4922, 0.428, 0.4329], ["O", "1a", 0.4795, 0.959, 0.0547], ["O", "1a", 0.7261, 0.7931, 0.7156], ["O", "1a", 0.7082, 0.1641, 0.2074], ["O", "1a", 0.7912, 0.4624, 0.9671], ["O", "1a", 0.8177, 0.0559, 0.5117], ["O", "1a", 0.9171, 0.4993, 0.2456]], "relaxed_in": "r²SCAN+U (U = 2.5 eV on Fe and 1 eV on V)", "starting_structure": "a calculated one from the Alexandria database"}, "values": {"refractive_index_at_long_wavelengths": 1.77, "electronic_permittivity": 3.15, "refractive_index_at_589_nm": 1.78, "refractive_index_at_589_nm_by_polarisation": {"nearly perpendicular to the bc plane": 1.66, "at 31° from b": 1.77, "at 35° from c": 1.92}, "birefringence_at_long_wavelengths": 0.093, "birefringence_at_589_nm": 0.258, "abbe_number": null, "onset_of_direct_absorption_at_1_per_μm_eV": 1.85, "onset_above_band_gap_eV": 0.71, "onset_of_direct_absorption_at_10_per_μm_eV": 3.87, "direct_absorption_at_589_nm_per_μm": 1.7, "efficiency_of_an_ideal_solar_cell_0.5_μm_thick_by_direct_absorption_percent": 9.5}, "ground_state": {"method": "r²SCAN+U", "program": "dft", "energy_above_hull_meV_per_atom": 74, "magnetic_order": "ferromagnetic", "kind_of_order_is_decided_in_this_method": false}, "notes_on_the_results": {"notes": ["Every transition is moved up by 0.55 eV, which makes the least direct gap 1.82 eV, as in HSE06. The band gap in HSE06 is 1.14 eV, and without a phonon or the flip of a spin nothing is absorbed between the two.", "The transition across r²SCAN+U's least direct gap, at the zone-boundary point k = (0.5, 0.5, 0), is forbidden or nearly so: its Kane energy 2|p|²/m is under 0.01 eV. No transition at that point up to 3.0 eV higher has a mean Kane energy of 1 eV.", "The polarisations' onsets lie close together: their spread, from where one reaches 1 per μm to where all do, is 0.03 eV.", "Up to 9 eV, the mean ε₂, smoothed by 0.1 eV, has 7 peaks, of which the lowest in energy and the most prominent are 0.37 at 2.0 eV, 1.2 at 4.5 eV, 1.1 at 5.3 eV and 1.2 at 7.6 eV.", "Light of 589 nm lies above the direct gap, so the index there is the real part of a complex one, which we haven't tested and which can change fast with the wavelength. The mean index rises by 0.1855 from 656 to 486 nm, for an Abbe number of 4.2, which doesn't count, since the crystal absorbs at or near those wavelengths.", "Sunlight (AM1.5G) offers 43.1 mA/cm² above the band gap of 1.14 eV, of which a film 500 nm thick on a mirror, with no reflection at its front, absorbs 12.7 by direct transitions. With only the radiative loss of a perfect absorber with that gap, a film's efficiency would be 9.5%.", "The remaining notes are on the crystal's structure and ground state.", "The crystal's relaxation moved far from the starting structure.", "Another structure of this formula, one from the Materials Project in space group P1 too but with its atoms arranged differently, lies 55 meV per atom below the crystal.", "The magnetic order is undecided, since the lowest states are too close to rank with confidence."]}, "run_times": {"this_property": ["HSE06 single point with band energies (21 atoms, 30 k-points, bands at 7 k-points, spin-polarised): 1.7 min on 16 vCPUs (Intel Xeon).", "r²SCAN+U single point with independent-particle optics (21 atoms, 168 k-points, 84-point k-mesh for the optics, 150 bands, k·p interpolation between the k-points, spin-polarised): 2.7 min on 16 vCPUs (Intel Xeon).", "r²SCAN+U single point with independent-particle optics (21 atoms, 168 k-points, 1 k-point for the optics, 42 empty bands, spin-polarised): 4.7 min on 16 vCPUs (Intel Xeon).", "Together these used 2.4 vCPU-hours."]}}